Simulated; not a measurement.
{"formula": "AuHf4N3", "space_group": "P6_3/mmc", "property": "optical response and colour of a metal", "method": {"name": "r²SCAN", "program": "dft", "known_error": "In our tests on 21 metals, its reflectance near 633 nm missed the measured one by 4 percentage points in the median, but by 19 to 28 in copper, TiN and AuAl₂, and in an earlier test by 38 in VN."}, "notes": ["The spectrum is that of independent particles, without local fields or spin–orbit coupling. The free electrons' damping isn't calculated, but taken as 0.1 eV. The transitions between bands are smeared by 0.1 eV, and their lifetimes, which would smooth peaks and dips, are left out.", "A reflectance is a flat surface's at normal incidence, and the colour is that of its mirror reflection in daylight. They and ε are means over polarisations. The film is free-standing and has that mean ε, and the sunlight is AM1.5G. The sphere is far smaller than the wavelength, and a value for a range is a mean over photon energy.", "The lowest plasmon is taken as the first energy at which ε₁ rises through zero with an ε₂ under 2, or under 5 if that zero is sharp. The strongest peak of energy loss can lie far higher. Over 8 eV ε₁ often grazes zero, so the plasmon can be many eV wide, and another zero could have counted. Its energy hasn't been tested against measurement."], "structure": {"cell": {"a": 3.223, "c": 24.354}, "sites": [["Au", "2c", "1/3", "2/3", 0.25], ["Hf", "4e", 0, 0, 0.1584], ["Hf", "4f", "1/3", "2/3", 0.0549], ["N", "2a", 0, 0, 0], ["N", "4f", "1/3", "2/3", 0.6064]], "relaxed_in": "r²SCAN", "starting_structure": "a calculated one from the Open Quantum Materials Database"}, "values": {"unscreened_plasma_energy_of_free_electrons_eV": 4.03, "least_unscreened_plasma_energy_over_polarisations_eV": 2.63, "polarisation_of_plasmon_and_onset": "across c", "lowest_plasmon_eV": 15.25, "interband_onset_eV": null, "reflectance_percent": {"450 nm": 58, "550 nm": 62, "633 nm": 68, "650 nm": 68}, "permittivity_at_633_nm": {"ε1": -9.5, "ε2": 15}, "interband_ε2": {"0.5 eV": 98, "0.75 eV": 70, "1 eV": 54, "1.25 eV": 28, "1.5 eV": 26, "2 eV": 14, "3 eV": 5.7, "5 eV": 4.6}, "plasmonic_quality_−ε1/ε2_at_633_nm": 0.64, "colour_CIELAB": {"L*": 83, "a*": 3, "b*": 4, "C*": 5}, "sunlight_absorbed_by_an_opaque_piece_percent": 33, "daylight_through_a_10_nm_film_percent": 30, "width_of_hyperbolic_range_eV": 0.0, "absorption_of_a_small_sphere_in_water_um2_per_um3": {"400 to 700 nm": 25, "700 to 1350 nm": 3.7}, "mean_interband_ε2_from_800_to_2500_nm": 53}, "ground_state": {"method": "r²SCAN", "program": "dft", "energy_above_hull_meV_per_atom": 67, "magnetic_order": "none"}, "notes_on_the_results": {"notes": ["The free electrons' plasma energy is 4.03 eV (4.6 across c and 2.6 along c). The plasmon is given for light polarised across c, where the crystal conducts best. That polarisation's ε₁ first rises through zero at 3.51 eV, but with an ε₂ of 4.4 that is too damped to count as a plasmon. With such a loss a zero counts only if its width is under a fifth of its energy, and this one's width is 1.20 eV. The lowest zero that is sharp, or has little loss, is the plasmon at 15.25 eV.", "For light polarised across c, the ε₂ of the transitions between bands is already over 1 at 0.3 eV, the lowest energy that is looked at, so no onset is given. A clear window, in which it stays under 1 just above the plasmon, is looked for only where the plasmon lies under 5 eV.", "At 633 nm, by axis, ε is −14 + 11i across c and −0.22 + 22i along c. Depending on the polarisation, it reflects 74% across c and 56% along c, a contrast of 19 points by the unrounded values.", "Between 0.5 and 5 eV, a small sphere of it in water absorbs with its most prominent peak at 3.30 eV, where its cross-section for each volume is 68 μm² per μm³ and ε is −3.1 + 3.9i for the polarisation that absorbs most. The sphere's plasmon needs ε₁ near −3.5 and a small ε₂.", "From 0.3 eV, the lowest energy that is looked at, to 0.82 eV, ε₁ is negative for one polarisation and positive for another, and that is the widest of several such stretches. But to count as hyperbolic it has to be larger in size than ε₂ in both, and no such range is 0.05 eV wide. Within that stretch it comes nearest at 0.42 eV, where ε is −44 + 131i across c and 23 + 72i along c."]}, "run_times": {"this_property": ["r²SCAN single point with independent-particle optics (16 atoms, 392 k-points, 249 bands, k·p interpolation between the k-points): 7.1 min on 4 vCPUs (Intel Xeon)."]}}